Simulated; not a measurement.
{"formula": "Co2Ir", "space_group": "P6/mmm", "property": "electric field gradients and quadrupole couplings", "method": {"name": "r²SCAN", "program": "dft", "known_error": "These runs use the DFT code's usual PAW data, as the ground state did."}, "notes": ["The gradients are for atoms at rest. Vzz is the tensor's principal value of largest size. A coupling is the size of eQVzz/h, for the isotope's tabulated quadrupole moment Q (Stone, IAEA, INDC(NDS)-0833, 2021).", "Spin–orbit coupling is left out, which can move the gradients at and beside Ir. In our tests it moved some heavy elements' by next to nothing, and Bi's in Bi₂Se₃ by over half.", "The gradients are those of the magnetic state, whose order, uneven filling of the orbitals or slight distortion can give a site a gradient or an asymmetry that the structure's symmetry forbids. Where it makes a site's atoms differ, the largest is given. An NQR line leaves out the hyperfine field of that order, which would split it.", "The remaining notes are on the crystal's structure and ground state.", "r²SCAN puts the magnetic metals Cr, Fe and Co too low in energy beside many of their compounds, so one that has been made can seem unstable, most of all where that element is among its competing phases.", "The magnetic orders were compared without spin–orbit coupling, which is strong on Ir, and can change which is lowest.", "r²SCAN can give a metal moments that are too large, or that the real one lacks, and can choose the wrong order."], "caution": "Some of these results are doubtful; see the notes after them.", "values": {"sites": {"Co": {"Vzz_1e21_V_per_m2": 4.16, "asymmetry": 0.0, "isotope": "59Co", "quadrupole_coupling_size_MHz": 42.3, "highest_NQR_line_MHz": 9.06}, "Ir": {"Vzz_1e21_V_per_m2": -7.31, "asymmetry": 0.0, "Vzz_axis": "along c (towards a neighbouring Ir)", "isotope": "191Ir", "quadrupole_coupling_size_MHz": 144, "highest_NQR_line_MHz": 72.1}}}, "structure": {"cell": {"a": 4.048, "c": 2.585}, "sites": [["Co", "2c", "1/3", "2/3", 0], ["Ir", "1b", 0, 0, 0.5]], "relaxed_in": "r²SCAN", "starting_structure": "a calculated one from the Alexandria database"}, "ground_state": {"method": "r²SCAN", "program": "dft", "energy_above_hull_meV_per_atom": 44, "magnetic_order": "ferromagnetic"}, "notes_on_the_results": {"notes": ["At Ir, a coarser mesh of k-points changes the gradient by 6%.", "By Löwdin's projections in the DFT code, Ir's d orbitals hold 8.11 electrons, and dxy + dx²−y² − (dxz + dyz)/2 − dz² is +0.13, with z along the axis of Vzz. These counts move charge from anions to cations, so they compare only between sites with like neighbours, and to about 0.03 electron. A positive imbalance makes Vzz more positive, but uneven p orbitals, which aren't counted, often outweigh it.", "The gradient at Ir is less sure than the known error says.", "At Co, a coarser mesh of k-points may change the gradient by up to a quarter, or by 0.04 × 10²¹ V/m² where it is small.", "The remaining notes are on the crystal's structure and ground state.", "Another structure of this formula, one from Alexandria in space group Cm, lies 22 meV per atom below the crystal.", "Spin–orbit coupling takes the ground state's density of states at the Fermi level from 0.61 to 0.74 per eV per atom."]}, "run_times": {"this_property": ["r²SCAN single point with electric field gradients (3 atoms, 33,712 k-points, spin-polarised): 59 s on 16 vCPUs (Intel Xeon).", "r²SCAN single point with electric field gradients on a coarser k-mesh as a check (3 atoms, 12,400 k-points, spin-polarised): 70 s on 4 vCPUs (Intel Xeon).", "r²SCAN single point (3 atoms, 6,656 k-points, spin-polarised): 63 s on 4 vCPUs (Intel Xeon).", "Together these used 25 vCPU-minutes."]}}